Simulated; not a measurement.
{"step": "Si3H8* → SiH3SiH2SiH2* + H*", "face": "NiSi(111)", "about": "Part of a network of reactions for the thermal atomic layer deposition of NiSi on itself. The slab was cut from the crystal at rev-vdW-DF2's lattice (a = 5.156, b = 3.364, c = 5.600 Å), and is 8.2 Å thick, with its lowest 57% of atoms held and Ni and Si outermost. In rev-vdW-DF2 it had the lowest surface energy, by only 1 to 3%, of 39 endings of 9 low-index faces that aren't polar, each in its smallest cell, at chemical potentials midway between those of the film's equilibria with its two neighbouring solids. In rev-vdW-DF2's tests of this slab with Cl, CO and an adatom, a finer k-mesh than the energies' moved an energy of adsorption by up to 0.01 eV (0.8%), a wider cell (where the site was the same) by 0.009 eV (0.7%), and more held layers by 0.03 eV (2.3%), where the percentages are of those energies' mean size.", "method": "Plane-wave PAW DFT in our DFT code. rev-vdW-DF2 made the structures and vibrations, from starts that learned potentials proposed, and r²SCAN+rVV10, optB88-vdW and RPBE are single points on those structures. optB88-vdW is close kin to rev-vdW-DF2, so their agreement shows little, and RPBE has no dispersion, so it binds large fragments too weakly. A star marks what is adsorbed. Each fragment is alone in its cell on a clean face, where a film that grows is crowded and rough. Energies are electronic, with no zero-point energy unless they say so. The slab is Ni42Si48, with its lowest 51 atoms held, in a cell of 1.16 nm² by 27.5 Å, with a dipole correction. Its k-mesh is 2×2 shifted for structures and 3×3 shifted for energies, which are extrapolated from a Gaussian smearing of 0.2 eV. Each energy had a search for lower electronic states. rev-vdW-DF2's also tested for a magnet, and the other methods have spin only where it found one. Wavenumbers are with the slab held still, so by the reduced mass the stretch of a bond to one of its atoms is too low, by up to about half where that atom is much the lighter. Reactants and products are each at their lowest found, and apart, from runs that aren't among those timed here. For a metal complex that any cycle doses, a whole silane, H2, O2, O3 and N2O, that is only among the forms in which it lands from the gas. Free molecules and solids were relaxed in rev-vdW-DF2 too, in cells and meshes of their own, and each method has one cutoff for them and the slab. Atoms count as bonded within 1.22 times the sum of their covalent radii plus 0.1 Å, and hollows of different stacking aren't told apart.", "search": "The learned potential PET-MAD began 18 scans and 40 guesses with the bonds half made, and refined the lowest, which it also tried at 24 other places. Another learned potential climbed from 32 copies of the lowest tops. DFT tried 3 of the lowest paths, and a lower one may exist. Moves between sites and conformers are taken to be faster than the step. One calculator jumped between all these structures, which is the likely cause of any warning on its trajectory's energy.", "known_errors": ["Against 15 barriers of small molecules on Ru, Rh, Ir and NiAl, derived from measurements (three are those of functionals that match molecular beams, one of them RPBE), the mean absolute error was 0.41 eV (46% of the mean size) in rev-vdW-DF2, 0.50 (55%) in r²SCAN+rVV10, 0.35 (39%) in optB88-vdW and 0.16 (18%) in RPBE. On average rev-vdW-DF2 put the 7 from the gas 0.56 eV (77%) too low, the 5 splittings on the surface 0.29 eV (31%) too low and the 3 recombinations 0.28 eV (22%) too high. In rev-vdW-DF2, 29 differences between them of over 0.2 eV (0.87 on average) were 58% off, and 86% had the right sign. So rev-vdW-DF2 missed our pass mark (0.2 eV and 25%, with differences under 50% off and 85% right in sign). RPBE met it. Trends between faces are barely tested. No measured case had a halogen, a precursor or a large ligand, or was on Mo or a silicide.", "A random 162 steps were searched again on PET-MAD alone, about three times as hard and from another seed. In rev-vdW-DF2 its top was over 0.1 eV lower (about 14% of a typical barrier) in 24, and that much higher in 11. Only 10 of the lower ones were converged saddles that lead to the products, and those were at most 0.5 eV lower.", "As a test of the program alone, VASP made r²SCAN+rVV10 single points on the same structures for 1099 steps of smaller fragments without spin. Its barriers differed from our DFT code's by a mean 0.004 eV (0.6% of their mean size), and by at most 0.03."], "outcome": "The top is a saddle that was converged on DFT's forces, with a negative curvature along its mode. DFT relaxations from its two sides gave the structures before and after it. Those could stop at 0.05 eV/Å, so either may be a shelf and no true minimum.", "top_above_the_reactants_eV": {"rev-vdW-DF2": -0.02, "r²SCAN+rVV10": -0.21, "optB88-vdW": 0.15, "RPBE": 0.1, "range": "0.36 eV, 300% of their mean size (0.36 eV without RPBE)"}, "top_above_the_free_molecule_eV": {"rev-vdW-DF2": -0.62, "r²SCAN+rVV10": -0.84, "optB88-vdW": -0.52, "RPBE": 0.38, "range": "1.22 eV, 207% of their mean size (0.32 eV without RPBE)", "signs": "differ, but only by RPBE's"}, "reaction_energy_eV": {"rev-vdW-DF2": -1.22, "r²SCAN+rVV10": -1.47, "optB88-vdW": -1.14, "RPBE": -1.12, "range": "0.35 eV, 28% of their mean size (0.33 eV without RPBE)", "signs": "agree"}, "rates": {"about": "By transition-state theory, at kT/h over the highest in free energy of the top and the two sides, with no tunnelling, diffusion or count of equivalent paths. Where two fragments meet, a constant is per site, and is to be multiplied by both coverages. The adsorbate's atoms vibrate harmonically on a rigid slab, with imaginary modes and those under 50 cm⁻¹ raised to that, which understates the entropy of what is loosely bound.", "°C": [200, 300, 400], "forward": {"rev-vdW-DF2_zero_point_change_to_the_top_eV": -0.05, "rev-vdW-DF2_prefactor_over_the_top_at_300_°C_per_s": "4.6e+11", "log10_rate_constant_per_s": {"rev-vdW-DF2": [12.4, 12.3, 12.2], "r²SCAN+rVV10": [13.0, 13.1, 13.1], "optB88-vdW": [10.6, 10.8, 10.9], "RPBE": [11.1, 11.2, 11.3], "range": [2.4, 2.3, 2.2], "range_without_RPBE": [2.4, 2.3, 2.2]}}, "backward": {"rev-vdW-DF2_zero_point_change_to_the_top_eV": -0.07, "rev-vdW-DF2_prefactor_over_the_top_at_300_°C_per_s": "7.6e+12", "log10_rate_constant_per_s": {"rev-vdW-DF2": [0.8, 2.9, 4.5], "r²SCAN+rVV10": [-1.2, 1.6, 3.6], "optB88-vdW": [-0.1, 2.2, 3.8], "RPBE": [0.5, 2.7, 4.3], "range": [2.0, 1.3, 0.9], "range_without_RPBE": [2.0, 1.3, 0.9]}}, "from_the_gas": {"about": "Of an ideal gas that is trapped at every collision, and then either leaves or takes this step, on 15 sites a nm².", "collisions_per_site_and_s_at_10_Pa": [8400.0, 7600.0, 7000.0], "log10_chance_per_collision": {"rev-vdW-DF2": [0.0, -0.1, -0.3], "r²SCAN+rVV10": [0.0, 0.0, 0.0], "optB88-vdW": [-0.1, -0.4, -0.8], "RPBE": [-8.8, -8.1, -7.5], "range": [8.8, 8.1, 7.5], "range_without_RPBE": [0.1, 0.4, 0.8]}}}, "in_rev-vdW-DF2": {"apart": {"Si3H8*": "no bond to the slab", "H*": "H to 1 Si", "SiH3SiH2SiH2*": "Si to 1 Ni and 1 Si; H to 1 Ni"}, "along_the_path": {"before": {"eV_against_the_top_on_the_structures_mesh": -0.01, "parting_Si8–H9_Å": 1.7, "bonded": "Si to 1 Ni and 1 Si; H to 1 Ni; H to 1 Si"}, "top": {"eV_against_the_top_on_the_structures_mesh": 0.0, "parting_Si8–H9_Å": 1.88, "bonded": "Si to 1 Ni and 1 Si; H to 1 Ni; H to 1 Si"}, "after": {"eV_against_the_top_on_the_structures_mesh": -0.36, "parting_Si8–H9_Å": 2.9, "bonded": "Si to 1 Ni and 1 Si; H to 1 Ni and 1 Si; H to 1 Si"}}, "at_the_top": {"bonds_to_the_slab_Å": {"Si8–Ni(s)": [2.25], "Si8–Si(s)": [2.52], "H9–Ni(s)": [1.55], "H11–Si(s)": [1.69]}, "own_bonds_Å": {"Si1–H2": 1.5, "Si1–H3": 1.49, "Si1–H4": 1.5, "Si1–Si5": 2.35, "Si5–H6": 1.5, "Si5–H7": 1.49, "Si5–Si8": 2.36, "Si8–H9": 1.88, "Si8–H10": 1.5, "Si8–H11": 1.72}, "bader_charge_e": -0.23, "bader_charges_e": {"Si1": 1.99, "Si5": 1.36, "Si8": 1.17}, "work_function_eV": {"clean": 4.92, "with_it": 4.44}, "d_band_centre_of_the_bonded_atoms_when_clean_eV": -2.02, "largest_move_of_a_slab_atom_Å": 0.22, "wavenumbers_cm-1": "371i 34 57 71 74 128 155 197 254 344 391 417 452 480 495 551 627 656 711 745 829 882 895 910 1073 1342 1597 2103 2111 2125 2141 2145 2152", "structure_Å": "Si1 0.00 0.00 3.27; H2 -0.48 -0.50 4.60; H3 1.33 -0.62 2.97; H4 -0.98 -0.40 2.22; Si5 0.22 2.34 3.37; H6 0.56 2.78 4.76; H7 -1.05 3.02 2.97; Si8 1.97 3.08 1.98; H9 3.14 1.75 1.31; H10 3.05 3.79 2.74; H11 1.26 4.56 1.49; Ni(s) 2.50 2.21 -0.03; Si(s) 1.81 4.49 -0.10"}}, "notes": ["Si3H8* is taken as it lands from the gas, with no full bond from its Si to the slab. A form with one may be much lower, and may be the one in which it lands on another face.", "In RPBE the reactant lies above the free molecule at this structure, so that method's rates here mean little.", "In r²SCAN+rVV10 the top lies below the reactants or the products, so the barrier is only the rise to the higher of those."], "run_times": ["a search for a fragment's poses with the learned potential PET-MAD (101 atoms): 1,032 s on 16 vCPUs (AMD EPYC).", "a search for a step's saddles with the learned potential PET-MAD (101 atoms): 1,723 s on 16 vCPUs (AMD EPYC).", "rev-vdW-DF2 search for a saddle and its ends in our DFT code, with the learned potential PET-MAD choosing the steps (101 atoms): 1,055 s on 16 vCPUs (AMD EPYC).", "rev-vdW-DF2 relaxation of a slab in our DFT code (90 atoms): 40 s on 16 vCPUs (AMD EPYC).", "rev-vdW-DF2 single point on a slab in our DFT code, with a search for lower electronic states, 3 runs (90 to 101 atoms): 25 to 371 s each on 16 vCPUs (AMD EPYC).", "r²SCAN+rVV10 single point on a slab in our DFT code, with a search for lower electronic states, 2 runs (90 to 101 atoms): 171 to 193 s each on 16 vCPUs (AMD EPYC).", "optB88-vdW single point on a slab in our DFT code, with a search for lower electronic states, 2 runs (90 to 101 atoms): 38 to 64 s each on 16 vCPUs (AMD EPYC).", "RPBE single point on a slab in our DFT code, with a search for lower electronic states, 2 runs (90 to 101 atoms): 40 to 65 s each on 16 vCPUs (AMD EPYC).", "searches for saddles and their ends with a learned potential, and not DFT (101 atoms): 30 s on one shared H100.", "rev-vdW-DF2 force constants of an adsorbate by finite differences in our DFT code, 2 runs (101 atoms): 409 to 684 s each on 16 vCPUs (AMD EPYC)."]}